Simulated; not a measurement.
{"step": "Ta(NH3)I3* → Ta(NH2)I3* + H*", "face": "ε-TaN(10-11)", "about": "Part of a network of reactions for the thermal atomic layer deposition of TaN on itself. The slab was cut from the crystal at rev-vdW-DF2's lattice (a = 5.210, c = 2.913 Å), and is 9.2 Å thick, with its lowest 58% of atoms held and N outermost. In rev-vdW-DF2 it had the lowest surface energy of 12 endings with the film's own formula, of 4 low-index faces that aren't polar, each in its smallest cell. In rev-vdW-DF2's tests of this slab with Cl, CO and an adatom, a finer k-mesh than the energies' moved an energy of adsorption by up to 0.02 eV (0.7%), a wider cell (where the site was the same) by 0.006 eV (0.3%), and more held layers by 0.03 eV (1.1%), where the percentages are of those energies' mean size. Vibrations are taken on a rigid slab, so by the reduced mass the stretch of a bond to one of its N, other than H's, can be a quarter or more too low. The film is taken to be this form of the crystal, though it may grow in another, or be amorphous.", "method": "Plane-wave PAW DFT in our DFT code. rev-vdW-DF2 made the structures and vibrations, from starts that learned potentials proposed, and r²SCAN+rVV10, optB88-vdW and RPBE are single points on those structures. optB88-vdW is close kin to rev-vdW-DF2, so their agreement shows little, and RPBE has no dispersion, so it binds large fragments too weakly. A star marks what is adsorbed. Each fragment is alone in its cell on a clean face, where a film that grows is crowded and rough. Energies are electronic, with no zero-point energy unless they say so. The slab is Ta48N48, with its lowest 56 atoms held, in a cell of 1.12 nm² by 27.5 Å, with a dipole correction. Its k-mesh is 2×2 shifted for structures and 3×3 shifted for energies, which are extrapolated from a Gaussian smearing of 0.2 eV. Each energy had a search for lower electronic states. rev-vdW-DF2's also tested for a magnet, and the other methods have spin only where it found one. Wavenumbers are with the slab held still, so by the reduced mass the stretch of a bond to one of its atoms is too low, by up to about half where that atom is much the lighter. Reactants and products are each at their lowest found, and apart, from runs that aren't among those timed here. Atoms count as bonded within 1.22 times the sum of their covalent radii plus 0.1 Å, and hollows of different stacking aren't told apart.", "search": "The learned potential PET-MAD began 18 scans and 40 guesses with the bonds half made, and refined the lowest, which it also tried at 24 other places. Another learned potential climbed from 32 copies of the lowest tops. DFT tried 1 of the lowest paths, and a lower one may exist. Moves between sites and conformers are taken to be faster than the step. One calculator jumped between all these structures, which is the likely cause of any warning on its trajectory's energy.", "known_errors": ["Against 15 barriers of small molecules on Ru, Rh, Ir and NiAl, derived from measurements (three are those of functionals that match molecular beams, one of them RPBE), the mean absolute error was 0.41 eV (46% of the mean size) in rev-vdW-DF2, 0.50 (55%) in r²SCAN+rVV10, 0.35 (39%) in optB88-vdW and 0.16 (18%) in RPBE. On average rev-vdW-DF2 put the 7 from the gas 0.56 eV (77%) too low, the 5 splittings on the surface 0.29 eV (31%) too low and the 3 recombinations 0.28 eV (22%) too high. In rev-vdW-DF2, 29 differences between them of over 0.2 eV (0.87 on average) were 58% off, and 86% had the right sign. So rev-vdW-DF2 missed our pass mark (0.2 eV and 25%, with differences under 50% off and 85% right in sign). RPBE met it. Trends between faces are barely tested. No measured case had a halogen, a precursor or a large ligand, or was on Mo or a silicide.", "In all 26 whole reactions that were checked against tabulated enthalpies (of metal halides, carbonyls and RuO₄), all four methods put the way from the gaseous precursor to the film too far uphill, by a mean 1.6 to 1.9 eV a molecule (47% to 57% of the mean size). Their spread doesn't show this error, and how it's shared among the steps is unknown.", "A random 162 steps were searched again on PET-MAD alone, about three times as hard and from another seed. In rev-vdW-DF2 its top was over 0.1 eV lower (about 14% of a typical barrier) in 24, and that much higher in 11. Only 10 of the lower ones were converged saddles that lead to the products, and those were at most 0.5 eV lower.", "As a test of the program alone, VASP made r²SCAN+rVV10 single points on the same structures for 1099 steps of smaller fragments without spin. Its barriers differed from our DFT code's by a mean 0.004 eV (0.6% of their mean size), and by at most 0.03."], "outcome": "The top is a saddle that was converged on DFT's forces, with a negative curvature along its mode. DFT relaxations from its two sides gave the structures before and after it. Those could stop at 0.05 eV/Å, so either may be a shelf and no true minimum.", "top_above_the_reactants_eV": {"rev-vdW-DF2": 0.62, "r²SCAN+rVV10": 0.66, "optB88-vdW": 0.65, "RPBE": 0.69, "range": "0.07 eV, 11% of their mean size (0.04 eV without RPBE)"}, "reaction_energy_eV": {"rev-vdW-DF2": -1.21, "r²SCAN+rVV10": -1.25, "optB88-vdW": -1.23, "RPBE": -1.06, "range": "0.19 eV, 16% of their mean size (0.04 eV without RPBE)", "signs": "agree"}, "rates": {"about": "By transition-state theory, at kT/h over the highest in free energy of the top and the two sides, with no tunnelling, diffusion or count of equivalent paths. Where two fragments meet, a constant is per site, and is to be multiplied by both coverages. The adsorbate's atoms vibrate harmonically on a rigid slab, with imaginary modes and those under 50 cm⁻¹ raised to that, which understates the entropy of what is loosely bound.", "°C": [200, 300, 400], "forward": {"rev-vdW-DF2_zero_point_change_to_the_top_eV": -0.18, "rev-vdW-DF2_prefactor_over_the_top_at_300_°C_per_s": "2.6e+12", "log10_rate_constant_per_s": {"rev-vdW-DF2": [7.7, 8.5, 9.1], "r²SCAN+rVV10": [7.3, 8.2, 8.8], "optB88-vdW": [7.3, 8.3, 8.9], "RPBE": [6.9, 7.9, 8.6], "range": [0.8, 0.6, 0.5], "range_without_RPBE": [0.4, 0.3, 0.3]}}, "backward": {"rev-vdW-DF2_zero_point_change_to_the_top_eV": -0.06, "rev-vdW-DF2_prefactor_over_the_top_at_300_°C_per_s": "1.2e+13", "log10_rate_constant_per_s": {"rev-vdW-DF2": [-5.8, -2.5, -0.1], "r²SCAN+rVV10": [-6.6, -3.1, -0.7], "optB88-vdW": [-6.3, -2.9, -0.5], "RPBE": [-5.0, -1.8, 0.5], "range": [1.6, 1.3, 1.2], "range_without_RPBE": [0.8, 0.6, 0.6]}}}, "in_rev-vdW-DF2": {"apart": {"Ta(NH3)I3*": "Ta to 1 N and 3 Ta; I to 1 Ta (×2); I to 2 Ta", "Ta(NH2)I3*": "Ta to 2 N and 4 Ta; I to 2 Ta; I to 1 Ta (×2); N to 1 Ta", "H*": "H to 2 Ta"}, "along_the_path": {"before": {"eV_against_the_top_on_the_structures_mesh": -0.61, "parting_N5–H6_Å": 1.04, "bonded": "Ta to 1 N and 3 Ta; I to 1 Ta (×2); I to 2 Ta"}, "top": {"eV_against_the_top_on_the_structures_mesh": 0.0, "parting_N5–H6_Å": 1.43, "bonded": "Ta to 1 N and 3 Ta; I to 1 Ta (×2); I to 2 Ta; H to 1 N"}, "after": {"eV_against_the_top_on_the_structures_mesh": -1.15, "parting_N5–H6_Å": 3.84, "bonded": "Ta to 1 N and 4 Ta; I to 1 Ta (×2); I to 3 Ta; H to 1 N"}}, "at_the_top": {"bonds_to_the_slab_Å": {"Ta1–N(s)": [2.04], "Ta1–Ta(s)": [2.65, 3.37, 3.5], "I2–Ta(s)": [2.89], "I3–Ta(s)": [2.91, 3.21], "I4–Ta(s)": [2.87], "H6–N(s)": [1.28]}, "own_bonds_Å": {"Ta1–I2": 2.88, "Ta1–I3": 3.23, "Ta1–I4": 2.87, "Ta1–N5": 2.17, "N5–H7": 1.03, "N5–H8": 1.03}, "bader_charge_e": -0.16, "bader_charges_e": {"Ta1": 1.4, "I2": -0.49, "I3": -0.51, "I4": -0.49, "N5": -1.23, "H6": 0.45, "H7": 0.35, "H8": 0.36}, "work_function_eV": {"clean": 4.28, "with_it": 3.85}, "d_band_centre_of_the_bonded_atoms_when_clean_eV": 0.88, "largest_move_of_a_slab_atom_Å": 0.11, "wavenumbers_cm-1": "1379i 35 44 45 65 67 72 99 102 107 133 142 165 194 370 396 461 653 748 1191 1388 1495 3319 3396", "structure_Å": "Ta1 0.00 0.00 1.35; I2 -1.59 -2.17 2.37; I3 2.96 -1.20 1.85; I4 -2.26 1.65 2.01; N5 1.04 1.80 1.97; H6 0.74 2.88 1.10; H7 2.06 1.74 2.08; H8 0.68 2.16 2.86; Ta(s) -0.04 0.08 -1.30; Ta(s) -1.33 2.64 -0.51; Ta(s) -1.30 -2.50 -0.49; N(s) 0.42 -1.52 0.06; Ta(s) 1.91 -2.59 -0.85; Ta(s) 4.12 0.06 -0.51; N(s) 0.42 3.59 0.08"}}, "notes": ["Past the top further bonds part, to give Ta(NH2)I2* + H* + I*, so the path doesn't end at the equation's products, and any backward rate follows only from detailed balance."], "run_times": ["a search for a fragment's poses with the learned potential PET-MAD (104 atoms): 1,412 s on 16 vCPUs (Intel Xeon).", "a search for a step's saddles with the learned potential PET-MAD (104 atoms): 1,685 s on 16 vCPUs (AMD EPYC).", "rev-vdW-DF2 search for a saddle and its ends in our DFT code, with the learned potential PET-MAD choosing the steps (104 atoms): 1,031 s on 16 vCPUs (AMD EPYC).", "rev-vdW-DF2 relaxation of a slab in our DFT code (96 atoms): 72 s on 16 vCPUs (AMD EPYC).", "rev-vdW-DF2 single point on a slab in our DFT code, with a search for lower electronic states, 3 runs (96 to 104 atoms): 88 to 1,162 s each on 16 vCPUs (AMD EPYC, Intel Xeon).", "r²SCAN+rVV10 single point on a slab in our DFT code, with a search for lower electronic states, 2 runs (96 to 104 atoms): 280 to 655 s each on 16 vCPUs (AMD EPYC, Intel Xeon).", "optB88-vdW single point on a slab in our DFT code, with a search for lower electronic states, 2 runs (96 to 104 atoms): 127 to 143 s each on 16 vCPUs (AMD EPYC, Intel Xeon).", "RPBE single point on a slab in our DFT code, with a search for lower electronic states, 2 runs (96 to 104 atoms): 103 to 255 s each on 16 vCPUs (Intel Xeon).", "searches for saddles and their ends with a learned potential, and not DFT (104 atoms): 31 s on one shared H100.", "rev-vdW-DF2 force constants of an adsorbate by finite differences in our DFT code, 2 runs (104 atoms): 610 to 719 s each on 16 vCPUs (AMD EPYC)."]}